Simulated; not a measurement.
{"step": "CH3CH(CH3)NC(CH3)(O)NCH(CH3)CH3* → iPr-amd* + O*", "abbreviations": {"iPr-amd": "N,N'-diisopropylacetamidinate, C8H17N2"}, "face": "Cu(111)", "about": "Part of a network of reactions for the thermal atomic layer deposition of Cu on itself. The slab was cut from the crystal at rev-vdW-DF2's lattice (a = 3.608 Å), and is 6.2 Å thick, with its lowest 50% of atoms held. In rev-vdW-DF2's tests of this slab with Cl, CO and an adatom, a finer k-mesh than the energies' moved an energy of adsorption by up to 0.02 eV (1.4%), a wider cell (where the site was the same) by 0.03 eV (2.2%), and more held layers by 0.04 eV (3.0%), where the percentages are of those energies' mean size.", "method": "Plane-wave PAW DFT in our DFT code. rev-vdW-DF2 made the structures and vibrations, from starts that learned potentials proposed, and r²SCAN+rVV10, optB88-vdW and RPBE are single points on those structures. optB88-vdW is close kin to rev-vdW-DF2, so their agreement shows little, and RPBE has no dispersion, so it binds large fragments too weakly. A star marks what is adsorbed. Each fragment is alone in its cell on a clean face, where a film that grows is crowded and rough. Energies are electronic, with no zero-point energy unless they say so. The slab is Cu100, with its lowest 50 atoms held, in a cell of 1.41 nm² by 25 Å, with a dipole correction. Its k-mesh is 2×2 shifted for structures and 3×3 shifted for energies, which are extrapolated from a Gaussian smearing of 0.2 eV. Each energy had a search for lower electronic states. rev-vdW-DF2's also tested for a magnet, and the other methods have spin only where it found one. Wavenumbers are with the slab held still, so by the reduced mass the stretch of a bond to one of its atoms is too low, by up to about half where that atom is much the lighter. Reactants and products are each at their lowest found, and apart, from runs that aren't among those timed here. Atoms count as bonded within 1.22 times the sum of their covalent radii plus 0.1 Å, and hollows of different stacking aren't told apart.", "search": "The learned potential PET-MAD began 18 scans and 40 guesses with the bonds half made, and refined the lowest, which it also tried at 24 other places. Another learned potential climbed from 32 copies of the lowest tops. DFT tried 4 of the lowest paths, and a lower one may exist. Moves between sites and conformers are taken to be faster than the step. One calculator jumped between all these structures, which is the likely cause of any warning on its trajectory's energy.", "known_errors": ["Against 15 barriers of small molecules on Ru, Rh, Ir and NiAl, derived from measurements (three are those of functionals that match molecular beams, one of them RPBE), the mean absolute error was 0.41 eV (46% of the mean size) in rev-vdW-DF2, 0.50 (55%) in r²SCAN+rVV10, 0.35 (39%) in optB88-vdW and 0.16 (18%) in RPBE. On average rev-vdW-DF2 put the 7 from the gas 0.56 eV (77%) too low, the 5 splittings on the surface 0.29 eV (31%) too low and the 3 recombinations 0.28 eV (22%) too high. In rev-vdW-DF2, 29 differences between them of over 0.2 eV (0.87 on average) were 58% off, and 86% had the right sign. So rev-vdW-DF2 missed our pass mark (0.2 eV and 25%, with differences under 50% off and 85% right in sign). RPBE met it. Trends between faces are barely tested. No measured case had a halogen, a precursor or a large ligand, or was on Mo or a silicide.", "A random 162 steps were searched again on PET-MAD alone, about three times as hard and from another seed. In rev-vdW-DF2 its top was over 0.1 eV lower (about 14% of a typical barrier) in 24, and that much higher in 11. Only 10 of the lower ones were converged saddles that lead to the products, and those were at most 0.5 eV lower.", "As a test of the program alone, VASP made r²SCAN+rVV10 single points on the same structures for 1099 steps of smaller fragments without spin. Its barriers differed from our DFT code's by a mean 0.004 eV (0.6% of their mean size), and by at most 0.03."], "outcome": "The top is a saddle that was converged on DFT's forces, with a negative curvature along its mode. DFT relaxations from its two sides gave the structures before and after it. Those could stop at 0.05 eV/Å, so either may be a shelf and no true minimum.", "top_above_the_reactants_eV": {"rev-vdW-DF2": 0.03, "r²SCAN+rVV10": 0.04, "optB88-vdW": 0.02, "RPBE": 0.15, "range": "0.13 eV, of values near zero (0.02 eV without RPBE)"}, "reaction_energy_eV": {"rev-vdW-DF2": -1.34, "r²SCAN+rVV10": -1.41, "optB88-vdW": -1.36, "RPBE": -1.63, "range": "0.29 eV, 20% of their mean size (0.07 eV without RPBE)", "signs": "agree"}, "rates": {"about": "By transition-state theory, at kT/h over the highest in free energy of the top and the two sides, with no tunnelling, diffusion or count of equivalent paths. Where two fragments meet, a constant is per site, and is to be multiplied by both coverages. The adsorbate's atoms vibrate harmonically on a rigid slab, with imaginary modes and those under 50 cm⁻¹ raised to that, which understates the entropy of what is loosely bound.", "°C": [200, 300, 400], "forward": {"rev-vdW-DF2_zero_point_change_to_the_top_eV": -0.02, "rev-vdW-DF2_prefactor_over_the_top_at_300_°C_per_s": "3.6e+12", "log10_rate_constant_per_s": {"rev-vdW-DF2": [12.4, 12.5, 12.5], "r²SCAN+rVV10": [12.3, 12.4, 12.4], "optB88-vdW": [12.5, 12.6, 12.6], "RPBE": [11.2, 11.4, 11.6], "range": [1.3, 1.2, 1.0], "range_without_RPBE": [0.2, 0.2, 0.2]}}, "backward": {"rev-vdW-DF2_zero_point_change_to_the_top_eV": -0.05, "rev-vdW-DF2_prefactor_over_the_top_at_300_°C_per_s": "5.6e+11", "log10_rate_constant_per_s": {"rev-vdW-DF2": [-2.3, 0.2, 1.9], "r²SCAN+rVV10": [-3.1, -0.5, 1.3], "optB88-vdW": [-2.4, 0.1, 1.8], "RPBE": [-6.6, -3.4, -1.1], "range": [4.3, 3.6, 3.0], "range_without_RPBE": [0.8, 0.7, 0.6]}}}, "in_rev-vdW-DF2": {"apart": {"CH3CH(CH3)NC(CH3)(O)NCH(CH3)CH3*": "N to 1 Cu (×2); O to 2 Cu", "iPr-amd*": "N to 1 Cu (×2)", "O*": "O to 3 Cu"}, "along_the_path": {"before": {"eV_against_the_top_on_the_structures_mesh": -0.02, "parting_C12–O17_Å": 1.48, "bonded": "N to 1 Cu; O to 2 Cu; N to 2 Cu"}, "top": {"eV_against_the_top_on_the_structures_mesh": 0.0, "parting_C12–O17_Å": 1.65, "bonded": "N to 1 Cu; O to 3 Cu; N to 2 Cu"}, "after": {"eV_against_the_top_on_the_structures_mesh": -1.33, "parting_C12–O17_Å": 3.81, "bonded": "N to 1 Cu (×2); O to 3 Cu"}}, "at_the_top": {"bonds_to_the_slab_Å": {"N11–Cu(s)": [2.03], "O17–Cu(s)": [1.93, 2.02, 2.15], "N18–Cu(s)": [2.01, 2.07]}, "own_bonds_Å": {"C1–C5": 1.53, "C5–C7": 1.53, "C5–N11": 1.47, "N11–C12": 1.42, "C12–C13": 1.53, "C12–O17": 1.65, "C12–N18": 1.48, "N18–C19": 1.5, "C19–C21": 1.53, "C19–C25": 1.54}, "bader_charge_e": -1.33, "bader_charges_e": {"C1": -0.0, "C5": 0.36, "C7": 0.01, "N11": -0.98, "C12": 0.87, "C13": 0.05, "O17": -0.95, "N18": -0.97, "C19": 0.31, "C21": 0.02, "C25": 0.02}, "work_function_eV": {"clean": 5.04, "with_it": 4.32}, "d_band_centre_of_the_bonded_atoms_when_clean_eV": -2.45, "largest_move_of_a_slab_atom_Å": 0.4, "wavenumbers_cm-1": "323i 50 71 74 103 122 127 150 159 202 207 222 224 235 260 277 304 314 327 368 371 401 415 457 480 509 537 593 662 753 783 836 872 889 891 914 916 927 986 1018 1070 1084 1090 1109 1118 1131 1146 1175 1254 1271 1304 1324 1329 1340 1348 1352 1363 1406 1414 1419 1421 1427 1429 1433 1439 1448 1459 2688 2849 2865 2900 2931 2936 2961 2971 2976 2994 2998 3009 3012 3014 3031 3048 3062", "structure_Å": "C1 0.00 0.00 3.11; H2 0.50 0.97 3.00; H3 -0.63 0.03 4.02; H4 -0.68 -0.13 2.24; C5 0.99 -1.17 3.17; H6 1.56 -1.07 4.12; C7 0.25 -2.50 3.25; H8 -0.41 -2.52 4.13; H9 -0.40 -2.63 2.36; H10 0.94 -3.34 3.29; N11 1.98 -1.19 2.08; C12 3.11 -0.33 2.19; C13 3.33 0.38 3.52; H14 2.47 1.01 3.77; H15 3.51 -0.32 4.36; H16 4.21 1.03 3.42; O17 2.86 1.01 1.26; N18 4.32 -0.95 1.62; C19 5.17 -1.74 2.58; H20 5.84 -2.31 1.90; C21 4.42 -2.80 3.39; H22 3.75 -2.37 4.14; H23 3.83 -3.44 2.72; H24 5.15 -3.43 3.92; C25 6.14 -0.91 3.45; H26 6.96 -1.57 3.77; H27 5.67 -0.49 4.35; H28 6.58 -0.09 2.86; Cu(s) 1.49 -2.21 0.39; Cu(s) 2.62 -0.11 -0.30; Cu(s) 1.43 2.14 0.11; Cu(s) 4.08 2.15 0.13; Cu(s) 4.02 -2.26 0.04; Cu(s) 5.34 -0.06 0.13"}}, "notes": ["Whatever has over nine atoms other than H is in a wider cell than the rest. Each energy is taken against its own cell's clean slab."], "run_times": ["a search for a fragment's poses with the learned potential PET-MAD (128 atoms): 1,602 s on 16 vCPUs (Intel Xeon).", "a search for a step's saddles with the learned potential PET-MAD (128 atoms): 1,049 s on 16 vCPUs (AMD EPYC).", "rev-vdW-DF2 search for a saddle and its ends in our DFT code, with the learned potential PET-MAD choosing the steps, 2 runs (128 atoms): 1,320 to 2,081 s each on 16 vCPUs (Intel Xeon).", "rev-vdW-DF2 relaxation of a slab in our DFT code (100 atoms): 52 s on 16 vCPUs (AMD EPYC).", "rev-vdW-DF2 single point on a slab in our DFT code, with a search for lower electronic states, 3 runs (100 to 128 atoms): 39 to 2,516 s each on 16 vCPUs (AMD EPYC, Intel Xeon).", "r²SCAN+rVV10 single point on a slab in our DFT code, with a search for lower electronic states, 2 runs (100 to 128 atoms): 264 to 590 s each on 16 vCPUs (AMD EPYC, Intel Xeon).", "optB88-vdW single point on a slab in our DFT code, with a search for lower electronic states, 2 runs (100 to 128 atoms): 194 to 306 s each on 16 vCPUs (Intel Xeon).", "RPBE single point on a slab in our DFT code, with a search for lower electronic states, 2 runs (100 to 128 atoms): 118 to 329 s each on 16 vCPUs (Intel Xeon).", "searches for saddles and their ends with a learned potential, and not DFT (128 atoms): 24 s on one shared H100.", "rev-vdW-DF2 force constants of an adsorbate by finite differences in our DFT code, 5 runs (128 atoms): 998 to 2,652 s each on 16 vCPUs (AMD EPYC, Intel Xeon)."]}